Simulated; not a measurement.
{"formula": "Ti6AsN4", "space_group": "Cmcm", "property": "orbital make-up of the electronic states", "method": {"name": "r²SCAN, with Löwdin's projections of the states", "program": "our DFT code", "known_error": "In our tests on 61 crystals, our DFT code and VASP agreed within 0.05 eV on a centre and 1 point on a share nine times in ten, but another choice of orbitals often changes a share by 10 to 60% of itself, and typically moves a centre by 0.1 eV, or by 0.3 for an early metal's d and 0.7 for a metal's p."}, "notes": ["Our DFT code projects the states on free atoms' orbitals, made orthogonal by Löwdin's method, and our own script averages over energy, so counts and shares are approximate.", "A shell's centre is the mean energy of the middle 80% of its filled states, over all its element's atoms, and its marks are the means around their 10% and 90% points. Its count includes its share of the bonds, so a formally empty shell has one too.", "What a shell has below the lowest energy that is counted, as in the 2s bands of N, O and F, is left out, so its count can be short.", "Energies are from the Fermi level, and states are counted down to −12 eV, or −17 for As 4s. A shell may have gaps between its marks, so its centre is a mean and needn't be a level. Weight in a distant band can pull a mark far out, and the centre too.", "Densities of states are of both spins, and are converged to about 5%, except beside narrow peaks and in dips. Those at the Fermi level are averaged over about 0.1 eV, so beside a steep edge they take in its tail.", "The rest of the states lies in shells that aren't named, such as most elements' outer s, or in no orbital, as between the atoms. Most metals' empty p shells aren't projected on, so their neighbours' counts and shares take in part of that weight."], "structure": {"cell": {"a": 3.133, "b": 10.061, "c": 15.702}, "sites": [["Ti", "4a", 0, 0, 0], ["Ti", "4c", 0, 0.1412, 0.25], ["Ti", "8f", 0, 0.2786, 0.5799], ["Ti", "8f", 0, 0.4607, 0.149], ["As", "4c", 0, 0.8348, 0.25], ["N", "8f", 0, 0.0902, 0.1221], ["N", "8f", 0, 0.3613, 0.0386]], "relaxed_in": "r²SCAN", "starting_structure": "a calculated one from the Alexandria database"}, "values": {"filled_shells": {"Ti 3d": {"electrons_per_atom": 2.7, "centre_eV": -3.12, "lower_mark_eV": -6.3, "upper_mark_eV": -0.3}, "As 4s": {"electrons_per_atom": 1.5, "centre_eV": -12.6, "lower_mark_eV": -13.3, "upper_mark_eV": -10.3}, "As 4p": {"electrons_per_atom": 3.8, "centre_eV": -4.64, "lower_mark_eV": -6.6, "upper_mark_eV": -2.7}, "N 2p": {"electrons_per_atom": 4.2, "centre_eV": -5.53, "lower_mark_eV": -7.0, "upper_mark_eV": -4.2}}, "states_at_the_fermi_level_per_eV_per_atom": 0.49, "mean_states_per_eV_per_atom_in_ranges_from_the_fermi_level": {"−1.5 to 0 eV": 0.39, "−0.3 to 0 eV": 0.51, "0 to 0.3 eV": 0.5, "0 to 1.5 eV": 0.68}, "shares_at_the_fermi_level_percent": {"Ti 3d": 86, "N 2p": 8, "As 4p": 2, "the rest": 4}, "states_at_the_fermi_level_per_eV_per_atom_of_its_element": {"Ti 3d": 0.78, "As 4s": 0.005, "As 4p": 0.095, "N 2p": 0.1}}, "ground_state": {"method": "r²SCAN", "program": "our DFT code", "energy_above_hull_meV_per_atom": 49, "magnetic_order": "none"}, "notes_on_the_results": {"notes": ["Within 1.5 eV of the Fermi level the density of states, per eV and atom and averaged over about 0.1 eV, is highest (1.10) at the upper end of that range. Within 1.5 eV of the Fermi level it is lowest (0.27) at −0.70 eV."]}, "run_times": {"this_property": ["Our DFT code, r²SCAN single point with density of states (22 atoms, 432 k-points, 2,420-point k-mesh for the density of states): 2.3 min on 16 vCPUs (Intel Xeon)."]}}